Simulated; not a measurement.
{"material": "I4/mcm Ta₂Ni(110) on I4/mmm WSi₂(101)", "family": "joints between two conductors", "design": {"substrate": "WSi2", "film": "Ta2Ni", "fit": 1}, "method": "One abrupt interface between two stoichiometric slabs in vacuum, at 0 K, with the film strained to the substrate. Indices are on the axes of each space group's standard setting. Each crystal was relaxed beforehand in r²SCAN+rVV10 in VASP. The learned potential PET-MAD ranked its faces and endings, and with D3 chose the arrangement, and but for magnetic metals and some other magnets set the film's thinning and inner displacements and each slab's far face, which DFT holds as they are. r²SCAN+rVV10 in our DFT code (PAW, 480 eV, dipole correction) relaxed up to 6 Å on each side of the interface, and the same atoms of each slab alone, for up to three pairs of endings. The values are those of the pair with the highest work of separation less the cost of its two cuts, which is the potential's less what the bare slabs gain in DFT.", "check_against_measurements": {"summary": "The works were compared with published values for 30 pairs. The 6 pairs of solid elements, whose values rest on estimated surface energies, were 0.27 J/m² off (root mean square), but the 24 of a metal on a carbide, nitride or boride, mostly measured as liquid drops and then raised by 28% (the median by which the solid metals' calculated surface energies exceed their liquids' measured surface tensions), were 1.3 J/m² too high on average, and their differences hardly beat predicting none (1.15 against 1.26 J/m²). The work functions of 41 faces, nearly all of elements, were 0.31 eV off, and 0.11 eV too low on average. Works between other compounds, and the distance, are unchecked. About a fifth of the library was added after this comparison: most of its magnets, ordered alloys and semimetals, every crystal of over 24 atoms, and those with Pr, Nd or a noble gas.", "properties": {"work of separation": {"bar": "missed, with an error in a change of 1.18 J/m², against a bar of 0.45 and 1.44 for predicting no change", "least_change_taken_as_resolved": "1.45 J/m²"}, "contact potential": {"bar": "missed, with an error in a change of 0.41 eV, against a bar of 0.30 and 0.82 for predicting no change", "least_change_taken_as_resolved": "0.45 eV"}}}, "warnings": ["Nothing tests how far the two crystals would react in time, or whether this interface could be grown. Other faces, endings or oxygen contents can give very different values."], "substrate": {"formula": "WSi2", "space_group": "I4/mmm", "lattice_lengths_A": [3.204, 3.204, 7.795], "face": "(101)", "cells_in_the_ending": 1, "outer_planes_before_relaxing": "Si, W at 1.0 Å, Si at 2.0 Å, Si at 3.0 Å", "on_the_relaxed_bare_face": "each element's outermost atom lies at a depth of 0.0 Å for Si and 1.0 Å for W", "bare_work_function_eV": 5.18}, "film": {"formula": "Ta2Ni", "space_group": "I4/mcm", "lattice_lengths_A": [6.167, 6.167, 4.831], "face": "(110)", "cells_in_the_ending": 1, "outer_planes_before_relaxing": "Ta₂, Ta at 1.4 Å, Ni₂ at 2.2 Å, Ta at 3.0 Å", "on_the_relaxed_bare_face": "each element's outermost atom lies at a depth of 0.0 Å for Ta and 2.1 Å for Ni", "note": "The lattice lengths are the unstrained crystal's, and the bare levels the strained film's.", "bare_work_function_eV": 4.03}, "fit": "4 cells of Ta₂Ni(110) on 6 of WSi₂(101), with [1-10] along [10-1], in 81.0 Å² and 144 atoms; the film is strained by −0.5% and −3.4% in the plane and +2.5% along its normal", "values": {"work_of_separation_J_per_m2": 4.94, "shortest_distance_across_A": 2.46, "contact_potential_eV": -1.15}, "standard_errors": {}, "definitions": {"work_of_separation_J_per_m2": "The energy to part the interface into two relaxed slabs, with the film still strained.", "shortest_distance_across_A": "The shortest distance between an atom of the substrate and one of the film.", "contact_potential_eV": "The film's work function less the substrate's, on the bare faces that join."}, "search": ["the learned potential PET-MAD, with D3's dispersion, relaxed 30 placings of 3 pairs of endings, and has a work of separation of 5.31 J/m² for this one", "WSi₂ ends, before relaxing and in one cell of its face, in Si, W at 1.0 Å, Si at 2.0 Å, Si at 3.0 Å", "Ta₂Ni ends, before relaxing and in one cell of its face, in Ta₂, Ta at 1.4 Å, Ni₂ at 2.2 Å, Ta at 3.0 Å"], "other_endings": ["in the same DFT with Ta₂Ni ending in Ni₂, Ta at 0.8 Å, Ta₂ at 2.2 Å, which ranks 0.44 J/m² behind: contact potential −0.70 eV and work of separation 4.65 J/m², with a bare work function of 4.47 eV for Ta₂Ni and Ni–Si nearest across (its joined cell's furthest atom, of Si, moved 1.55 Å; less sure, for a rearranged joined cell and the start of a reaction or of mixing)", "in the same DFT with Ta₂Ni ending in Ta, Ni₂ at 0.8 Å, Ta at 1.6 Å, Ta₂ at 3.0 Å, which ranks 0.71 J/m² behind: contact potential −1.21 eV and work of separation 4.24 J/m², with a bare work function of 3.97 eV for Ta₂Ni and Ni–Si nearest across (its joined cell's furthest atom, of Ta, moved 0.51 Å)"], "bonding": "shortest distance across 2.46 Å (Ta–Si, the film's atom first); contacts within 1.17 times their covalent radii and 0.7 Å of both atoms' shortest: Ta–Si 28.4 per nm² at 2.46–3.19 Å, Ta–W 9.9 per nm² at 2.80–3.09 Å", "structure": {"cell_A": [[0.0, 8.428, 0.0], [-9.611, 0.0, 0.0], [0.0, 0.0, 38.4]], "symbols": "Si W Si Si W Si Si W Si Si W Si Si W Si Si W Si Si W Si Si W Si Si W Si Si W Si Si W Si Si W Si Si W Si Si W Si Si W Si Si W Si Si W Si Si W Si Si W Si Si W Si Si W Si Si W Si Si W Si Si W Si Ta Ni Ni Ta Ta Ta Ta Ni Ni Ta Ta Ta Ta Ni Ni Ta Ta Ta Ta Ni Ni Ta Ta Ta Ta Ni Ni Ta Ta Ta Ta Ni Ni Ta Ta Ta Ta Ni Ni Ta Ta Ta Ta Ni Ni Ta Ta Ta Ta Ni Ni Ta Ta Ta Ta Ni Ni Ta Ta Ta Ta Ni Ni Ta Ta Ta Ta Ni Ni Ta Ta Ta", "substrate_atoms": 72, "positions_from_the_learned_potential_A": [[-6.4, 7.27, 7.26], [-6.4, 4.83, 8.2], [-4.8, 6.61, 9.1], [-6.41, 8.42, 10.09], [-6.41, 6.01, 11.12], [-4.8, 7.8, 12.08], [-4.8, 5.41, 13.06], [-6.42, 7.21, 14.03], [-6.43, 4.8, 15.03], [-4.8, 6.63, 15.92], [-8.03, 4.18, 16.96], [-6.25, 6.04, 17.81], [-4.8, 3.05, 7.26], [-4.8, 0.61, 8.2], [-3.2, 2.4, 9.1], [-4.8, 4.21, 10.09], [-4.81, 1.79, 11.12], [-3.2, 3.59, 12.08], [-3.19, 1.2, 13.06], [-4.81, 3.0, 14.04], [-4.8, 0.6, 14.98], [-3.12, 2.4, 16.0], [-6.39, 8.39, 16.89], [-4.81, 1.78, 17.61], [-3.2, 7.27, 7.26], [-3.2, 4.83, 8.2], [-1.6, 6.61, 9.1], [-3.2, 8.42, 10.09], [-3.2, 6.01, 11.12], [-1.6, 7.8, 12.08], [-1.59, 5.41, 13.07], [-3.19, 7.21, 14.03], [-3.18, 4.8, 15.04], [-1.55, 6.58, 16.08], [-4.81, 4.2, 16.96], [-3.41, 6.05, 17.84], [-1.6, 3.05, 7.26], [-1.6, 0.61, 8.2], [-9.61, 2.4, 9.1], [-1.6, 4.21, 10.09], [-1.6, 1.79, 11.12], [-9.61, 3.59, 12.08], [-9.61, 1.19, 13.08], [-1.59, 2.99, 14.05], [-1.58, 0.56, 15.06], [-0.0, 2.34, 16.13], [-3.23, 8.4, 16.9], [-1.87, 1.65, 18.25], [-9.61, 7.27, 7.26], [-9.61, 4.83, 8.2], [-8.01, 6.61, 9.1], [-9.61, 8.42, 10.09], [-9.61, 6.01, 11.12], [-8.01, 7.8, 12.08], [-8.02, 5.41, 13.07], [-0.0, 7.2, 14.06], [-0.0, 4.77, 15.06], [-8.07, 6.59, 16.07], [-1.59, 4.18, 16.96], [-0.0, 5.86, 18.29], [-8.01, 3.05, 7.26], [-8.01, 0.61, 8.2], [-6.4, 2.4, 9.1], [-8.01, 4.21, 10.09], [-8.01, 1.79, 11.12], [-6.41, 3.59, 12.08], [-6.42, 1.2, 13.06], [-8.02, 2.99, 14.05], [-8.03, 0.56, 15.06], [-6.49, 2.4, 16.0], [-0.0, 8.37, 17.07], [-7.77, 1.64, 18.21], [-2.39, 6.02, 31.14], [-5.99, 8.12, 30.66], [-3.59, 8.12, 30.66], [-4.79, 6.01, 29.73], [-2.39, 7.37, 28.4], [-2.39, 4.66, 28.4], [-4.79, 6.01, 27.01], [-3.59, 8.12, 26.2], [-5.99, 8.12, 26.2], [-2.39, 6.01, 25.37], [-4.79, 7.37, 23.98], [-4.79, 4.66, 23.99], [-2.41, 6.01, 22.55], [-5.99, 8.08, 21.75], [-3.59, 8.07, 21.75], [-4.79, 6.02, 20.59], [-2.28, 7.49, 19.58], [-2.36, 4.62, 19.63], [-4.79, 1.8, 31.14], [-8.4, 3.91, 30.66], [-5.99, 3.91, 30.66], [-7.19, 1.8, 29.73], [-4.79, 3.15, 28.4], [-4.79, 0.45, 28.4], [-7.19, 1.8, 27.01], [-5.99, 3.9, 26.2], [-8.39, 3.91, 26.2], [-4.79, 1.8, 25.37], [-7.19, 3.15, 23.99], [-7.18, 0.45, 24.0], [-4.79, 1.77, 22.6], [-8.4, 3.91, 21.77], [-5.99, 3.94, 21.81], [-7.2, 1.82, 20.92], [-4.79, 3.09, 19.82], [-4.78, 0.39, 19.63], [-7.19, 6.02, 31.14], [-1.19, 8.12, 30.66], [-8.4, 8.12, 30.66], [-9.6, 6.01, 29.73], [-7.2, 7.37, 28.4], [-7.19, 4.66, 28.4], [-9.6, 6.01, 27.01], [-8.4, 8.12, 26.2], [-1.19, 8.12, 26.2], [-7.19, 6.01, 25.37], [-9.6, 7.36, 24.01], [-9.6, 4.66, 24.0], [-7.17, 6.01, 22.55], [-1.19, 8.11, 21.85], [-8.38, 8.12, 21.85], [-9.6, 6.03, 20.94], [-7.29, 7.5, 19.58], [-7.23, 4.64, 19.65], [-9.6, 1.8, 31.14], [-3.59, 3.91, 30.66], [-1.19, 3.91, 30.66], [-2.39, 1.8, 29.73], [-9.6, 3.15, 28.4], [-9.6, 0.45, 28.4], [-2.39, 1.8, 27.01], [-1.19, 3.9, 26.2], [-3.59, 3.91, 26.2], [-9.6, 1.8, 25.37], [-2.39, 3.15, 23.99], [-2.41, 0.45, 24.0], [-9.59, 1.82, 22.61], [-3.59, 3.94, 21.8], [-1.18, 3.91, 21.77], [-2.38, 1.81, 20.94], [-9.59, 3.25, 19.42], [-9.6, 0.53, 19.82]], "relaxed_positions_A": [[-6.4, 7.27, 7.26], [-6.4, 4.83, 8.2], [-4.8, 6.61, 9.1], [-6.41, 8.42, 10.09], [-6.41, 6.01, 11.12], [-4.8, 7.8, 12.08], [-4.8, 5.41, 13.06], [-6.42, 7.21, 14.03], [-6.42, 4.8, 15.04], [-4.8, 6.61, 15.97], [-8.0, 4.18, 16.96], [-6.27, 6.01, 17.84], [-4.8, 3.05, 7.26], [-4.8, 0.61, 8.2], [-3.2, 2.4, 9.1], [-4.8, 4.21, 10.09], [-4.81, 1.79, 11.12], [-3.2, 3.59, 12.08], [-3.19, 1.19, 13.07], [-4.8, 3.0, 14.04], [-4.8, 0.59, 14.99], [-3.14, 2.39, 16.02], [-6.39, 8.37, 16.92], [-4.8, 1.77, 17.64], [-3.2, 7.27, 7.26], [-3.2, 4.83, 8.2], [-1.6, 6.61, 9.1], [-3.2, 8.42, 10.09], [-3.2, 6.01, 11.12], [-1.6, 7.8, 12.08], [-1.59, 5.41, 13.08], [-3.19, 7.21, 14.03], [-3.19, 4.8, 15.04], [-1.53, 6.6, 16.13], [-4.8, 4.18, 16.99], [-3.34, 6.01, 17.84], [-1.6, 3.05, 7.26], [-1.6, 0.61, 8.2], [-9.61, 2.4, 9.1], [-1.6, 4.21, 10.09], [-1.6, 1.79, 11.12], [-9.61, 3.59, 12.08], [-9.61, 1.18, 13.09], [-1.58, 2.99, 14.05], [-1.58, 0.57, 15.1], [0.0, 2.36, 16.15], [-3.22, 8.37, 16.92], [-2.05, 1.58, 18.42], [-9.61, 7.27, 7.26], [-9.61, 4.83, 8.2], [-8.01, 6.61, 9.1], [-9.61, 8.42, 10.09], [-9.61, 6.01, 11.12], [-8.01, 7.8, 12.08], [-8.02, 5.41, 13.08], [0.0, 7.21, 14.08], [0.0, 4.79, 15.08], [-8.08, 6.6, 16.13], [-1.61, 4.18, 16.97], [0.0, 5.85, 18.34], [-8.01, 3.05, 7.26], [-8.01, 0.61, 8.2], [-6.4, 2.4, 9.1], [-8.01, 4.21, 10.09], [-8.01, 1.79, 11.12], [-6.41, 3.59, 12.08], [-6.42, 1.19, 13.07], [-8.02, 2.99, 14.05], [-8.03, 0.57, 15.1], [-6.47, 2.39, 16.02], [0.0, 8.4, 17.18], [-7.56, 1.58, 18.42], [-2.4, 5.94, 31.25], [-6.0, 8.04, 30.76], [-3.6, 8.04, 30.76], [-4.8, 5.93, 29.84], [-2.4, 7.29, 28.5], [-2.4, 4.58, 28.5], [-4.8, 5.93, 27.12], [-3.6, 8.04, 26.31], [-6.0, 8.04, 26.31], [-2.4, 5.93, 25.47], [-4.8, 7.28, 24.05], [-4.8, 4.58, 24.11], [-2.42, 5.94, 22.61], [-6.0, 8.02, 21.82], [-3.6, 8.02, 21.82], [-4.8, 5.99, 20.67], [-2.27, 7.44, 19.64], [-2.33, 4.6, 19.7], [-4.8, 1.72, 31.25], [-8.41, 3.83, 30.76], [-6.0, 3.83, 30.76], [-7.2, 1.72, 29.84], [-4.8, 3.07, 28.5], [-4.8, 0.37, 28.5], [-7.2, 1.72, 27.12], [-6.0, 3.83, 26.31], [-8.4, 3.83, 26.31], [-4.8, 1.72, 25.47], [-7.22, 3.07, 24.06], [-7.18, 0.37, 24.1], [-4.8, 1.7, 22.68], [-8.44, 3.82, 21.81], [-5.99, 3.89, 21.89], [-7.17, 1.76, 21.04], [-4.8, 3.06, 19.87], [-4.8, 0.36, 19.65], [-7.2, 5.94, 31.25], [-1.2, 8.04, 30.76], [-8.41, 8.04, 30.76], [-9.61, 5.93, 29.84], [-7.21, 7.29, 28.5], [-7.2, 4.58, 28.5], [-9.61, 5.93, 27.12], [-8.41, 8.04, 26.31], [-1.2, 8.04, 26.31], [-7.2, 5.93, 25.47], [-9.61, 7.28, 24.11], [-9.61, 4.58, 24.08], [-7.19, 5.94, 22.61], [-1.21, 8.05, 21.94], [-8.4, 8.05, 21.94], [-9.61, 5.97, 20.98], [-7.34, 7.44, 19.64], [-7.27, 4.6, 19.7], [-9.61, 1.72, 31.25], [-3.6, 3.83, 30.76], [-1.2, 3.83, 30.76], [-2.4, 1.72, 29.84], [-9.61, 3.07, 28.5], [-9.61, 0.37, 28.5], [-2.4, 1.72, 27.12], [-1.2, 3.83, 26.31], [-3.6, 3.83, 26.31], [-9.61, 1.72, 25.47], [-2.39, 3.07, 24.06], [-2.42, 0.37, 24.1], [-9.61, 1.74, 22.72], [-3.61, 3.89, 21.89], [-1.16, 3.82, 21.81], [-2.43, 1.76, 21.04], [-9.61, 3.17, 19.04], [-9.61, 0.56, 19.93]], "largest_force_eV_per_A": 0.061}, "run_times": ["structure search with the learned potential PET-MAD and D3 (144 atoms): 196 s on 16 vCPUs (Intel Xeon).", "r²SCAN+rVV10 relaxation of a slab in our DFT code, 7 runs (72 to 144 atoms): 69 to 700 s each on 16 vCPUs (AMD EPYC, Intel Xeon).", "r²SCAN+rVV10 single point of a slab in our DFT code, 7 runs (72 to 144 atoms): 79 to 688 s each on 16 vCPUs (Intel Xeon)."]}